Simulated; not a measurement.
{"formula": "MgB9N", "space_group": "R-3m", "property": "point defect", "of": {"defect": "O on N's site"}, "method": {"name": "HSE06 supercell at one k-point, with the atoms held where r²SCAN left them after a search in PBEsol, and corrected for its size", "program": "VASP 6.6.1, with our DFT code for the band gap and the permittivities, and pydefect 0.10.1 for the correction", "known_error": "Twenty donors' levels were 0.13 eV from measured ones on average, but the eight deeper than 0.1 eV were 0.3 off and the worst 1.2."}, "notes": ["Charges from +1 to −1 were calculated, in a supercell of 88 atoms whose images lie 9.2 Å apart. There, at one mean-value k-point, away from Γ, VASP relaxed eight defect structures with PBEsol, and then, with r²SCAN, the best at each charge that the defect held. A relaxation stops, often at its first step in the second functional, once it is predicted to gain under 4 meV more in the first or 8 meV in the second, and that gain is counted. One that runs out of steps may have up to 50 meV left. The size correction (after Kumagai and Oba) uses a static permittivity of 9.3 to 17.5 by axis.", "A DX centre isn't ruled out, since the search has missed that deep state of charge −1 in other such donors. Only the nearest neighbours are listed, so longer bonds may be left out.", "A shallow level's depth isn't the hybrid's own, since the model takes its mass and permittivity from the study in r²SCAN.", "The remaining notes are on the crystal's structure and ground state.", "The gap in r²SCAN is typically 20 to 30% too narrow, by our tests."], "values": {"host_band_gap_eV": 2.37, "stable_charges": [1, 0], "transition_levels": [{"charges": "+1/0", "above_valence_band_eV": 2.34, "below_conduction_band_eV": 0.03, "kind": "shallow donor"}]}, "structure": {"cell": {"a": 5.478, "c": 19.987}, "sites": [["Mg", "6c", 0, 0, 0.1959], ["B", "18h", 0.1059, 0.8941, 0.5362], ["B", "18h", 0.1078, 0.8922, 0.0676], ["B", "18h", 0.1562, 0.8438, 0.6827], ["N", "6c", 0, 0, 0.3004]], "relaxed_in": "r²SCAN", "starting_structure": "a measured one from the Crystallography Open Database"}, "ground_state": {"method": "r²SCAN", "program": "our DFT code", "energy_above_hull_meV_per_atom": 0, "magnetic_order": "none"}, "notes_on_the_results": {"notes": ["VASP then ran HSE06 on two of the defect's structures and on the perfect cell, with the atoms held. Those are the states that were stable in r²SCAN or might become so, and the hybrid hasn't tested any other charge. The valence-band top is the perfect cell's highest level, moved by r²SCAN's step from its k-point to the true top, and the gap of 2.4 eV is HSE06's by our DFT code.", "As the Fermi level rises through the gap, the defect's charge goes from +1 to 0. (+1/0) is shallow: no deeper state of its electron was found, and a hydrogen-like model with a calculated band mass of 0.43 free-electron masses binds it by roughly 0.029 eV. No negative state was found to be stable in the gap.", "Counting from the valence-band top, the study from r²SCAN's energies, in the same gap, has (+1/0) shallow, about 0.029 eV from the conduction-band bottom by a hydrogen-like model.", "At a charge of +1, it has 3 B at 1.55 Å, where N had 3 B at 1.52 Å."]}, "run_times": {"this_property": ["Our DFT code, r²SCAN single point (22 atoms, 108 k-points): 7 s on 4 vCPUs (Intel Xeon 6975P-C).", "Our DFT code, HSE06 single point with band energies (22 atoms, 108 k-points, bands at 3 k-points): 1.8 min on 16 vCPUs (Intel Xeon).", "Our DFT code, r²SCAN single point with band energies (22 atoms, 128 k-points, bands at 4 k-points): 5 s on 4 vCPUs (Intel Xeon 6975P-C).", "Our DFT code, r²SCAN DFPT Γ-point phonons, permittivity and Born charges with their ground state (22 atoms, 108 k-points, 108-point k-mesh for the density and further k-points of its own for the field's response): 21 s on 16 vCPUs (AMD EPYC).", "pydefect, finite-size charge corrections, 8 runs: 2 to 3 s each on 4 vCPUs (AMD EPYC), summing to 17 s.", "Its runs, timed or not, include those on the perfect crystal, and the semilocal search for the defect's structures."]}}